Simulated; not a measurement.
{"formula": "Ru", "space_group": "P6_3/mmc", "property": "the elastic constants, and the bulk, shear and Young's moduli", "method": {"name": "small strains, starting from the crystal as relaxed in r²SCAN", "program": "our DFT code", "run_in": "r²SCAN", "as_run": ["Our DFT code strained the relaxed crystal, in r²SCAN."], "in_general": "The cell is strained slightly along each independent direction, its atoms are relaxed, and the elastic constants are read from the stresses, in the ground state's own method and magnetic order. The moduli are Hill's means for a dense polycrystal at 0 K. They say how a perfect crystal gives at first, and nothing of when it yields or breaks. Our DFT code, VASP or ABINIT gives the forces and stresses, and our own scripts fit the constants to them. Outside our DFT code they also relax the atoms, and they correct VASP's stress for its cutoff."}, "notes": ["Our DFT code strained the relaxed crystal, in r²SCAN."], "structure": {"cell": {"a": 2.704, "c": 4.261}, "sites": [["Ru", "2c", "1/3", "2/3", 0.25]], "relaxed_in": "r²SCAN", "starting_structure": "a measured one from the Crystallography Open Database"}, "values": {"bulk_modulus_in_GPa": 340, "shear_modulus_in_GPa": 209, "Young's_modulus_in_GPa": 520}, "notes_on_the_results": {"notes": ["Elastic constants in GPa (atoms relaxed under strains of about 2%, x along a and y in the plane of a and b): C₁₁ = 610, C₁₂ = 200, C₁₃ = 188, C₃₃ = 693, C₄₄ = 198.", "A polycrystal, by Hill's mean: bulk modulus 340 GPa, shear modulus 209 GPa, Young's modulus 520 GPa, Poisson's ratio 0.25."]}, "run_times": {"this_calculation": ["Our DFT code, r²SCAN relaxation in a fixed cell for the elastic constants, 4 runs (2 atoms, 17,100 k-points): from 3 s (1 step) to 35 s (3 steps) on 16 vCPUs (AMD EPYC), summing to 66 s."]}}